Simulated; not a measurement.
{"formula": "NbVFe2", "space_group": "P4/mmm", "property": "optical response and colour of a metal", "method": {"name": "r²SCAN", "program": "dft", "known_error": "In our tests on 21 metals, its reflectance near 633 nm missed the measured one by 4 percentage points in the median, but by 19 to 28 in copper, TiN and AuAl₂, and in an earlier test by 38 in VN."}, "notes": ["The spectrum is that of independent particles, without local fields or spin–orbit coupling. The free electrons' damping isn't calculated, but taken as 0.1 eV. The transitions between bands are smeared by 0.1 eV, and their lifetimes, which would smooth peaks and dips, are left out.", "A reflectance is a flat surface's at normal incidence, and the colour is that of its mirror reflection in daylight. They and ε are means over polarisations. The film is free-standing and has that mean ε, and the sunlight is AM1.5G. The sphere is far smaller than the wavelength, and a value for a range is a mean over photon energy. The dip is the lowest clear local minimum from 390 to 750 nm, and its place is only rough.", "These are the figures of the magnetic order that is given, and can change much with that order. The plasma energy and colour can be far off if the moments are false.", "The lowest plasmon is taken as the first energy at which ε₁ rises through zero with an ε₂ under 2, or under 5 if that zero is sharp. The strongest peak of energy loss can lie far higher. Over 8 eV ε₁ often grazes zero, so the plasmon can be many eV wide, and another zero could have counted. Its energy hasn't been tested against measurement.", "The remaining notes are on the crystal's structure and ground state.", "r²SCAN puts the magnetic metals Cr, Fe and Co too low in energy beside many of their compounds, so one that has been made can seem unstable, most of all where that element is among its competing phases.", "r²SCAN can give a metal moments that are too large, or that the real one lacks, and can choose the wrong order."], "values": {"unscreened_plasma_energy_of_free_electrons_eV": 4.99, "least_unscreened_plasma_energy_over_polarisations_eV": 4.15, "polarisation_of_plasmon_and_onset": "across c", "lowest_plasmon_eV": 18.26, "interband_onset_eV": null, "reflectance_percent": {"450 nm": 53, "550 nm": 52, "633 nm": 56, "650 nm": 57}, "permittivity_at_633_nm": {"ε1": -0.92, "ε2": 22}, "dip_in_reflectance": {"wavelength_nm": 490, "reflectance_percent": 51}, "interband_ε2": {"0.5 eV": 69, "0.75 eV": 56, "1 eV": 44, "1.25 eV": 37, "1.5 eV": 28, "2 eV": 21, "3 eV": 20, "5 eV": 9.7}, "plasmonic_quality_−ε1/ε2_at_633_nm": 0.04, "colour_CIELAB": {"L*": 78, "a*": 2, "b*": 1, "C*": 3}, "sunlight_absorbed_by_an_opaque_piece_percent": 38, "daylight_through_a_10_nm_film_percent": 22, "width_of_hyperbolic_range_eV": 0.0, "absorption_of_a_small_sphere_in_water_um2_per_um3": {"400 to 700 nm": 12, "700 to 1350 nm": 4.4}, "mean_interband_ε2_from_800_to_2500_nm": 46}, "structure": {"cell": {"a": 2.959, "c": 6.239}, "sites": [["Nb", "1a", 0, 0, 0], ["V", "1b", 0, 0, 0.5], ["Fe", "2h", 0.5, 0.5, 0.2742]], "relaxed_in": "r²SCAN", "starting_structure": "a calculated one from the Alexandria database"}, "ground_state": {"method": "r²SCAN", "program": "dft", "energy_above_hull_meV_per_atom": 103, "magnetic_order": "ferrimagnetic"}, "notes_on_the_results": {"notes": ["The free electrons' plasma energy is 4.99 eV (5.4 across c and 4.2 along c). The plasmon is given for light polarised across c, where the crystal conducts best. That polarisation's ε₁ first rises through zero at 2.03 eV, but with an ε₂ of 22 that is too damped to count as a plasmon. The lowest zero that is sharp, or has little loss, is the plasmon at 18.26 eV.", "For light polarised across c, the ε₂ of the transitions between bands is already over 1 at 0.3 eV, the lowest energy that is looked at, so no onset is given. A clear window, in which it stays under 1 just above the plasmon, is looked for only where the plasmon lies under 5 eV.", "The absorption of a small sphere of it in water has no strong, clear peak between 0.5 and 5 eV, but rises to 52 μm² per μm³ by 5 eV. The sphere's plasmon needs ε₁ near −3.5 and a small ε₂.", "From 0.94 eV to 1.24 eV, ε₁ is negative for one polarisation and positive for another, and that is the widest of several such stretches. But to count as hyperbolic it has to be larger in size than ε₂ in both, and no such range is 0.05 eV wide. Within that stretch it comes nearest at 1.04 eV, where ε is −18 + 44i across c and 3.7 + 49i along c."]}, "run_times": {"this_property": ["r²SCAN single point with independent-particle optics (4 atoms, 3,872 k-points, 968-point k-mesh for the optics, 70 bands, k·p interpolation between the k-points, spin-polarised): 48 s on 4 vCPUs (AMD EPYC)."]}}